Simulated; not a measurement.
{"formula": "AgMoO3F", "space_group": "P2_1/m", "property": "Seebeck coefficient against doping and temperature", "of": {"carriers": "holes"}, "method": {"name": "Boltzmann equation at a constant relaxation time, on HSE06's bands with spin–orbit coupling, as our own script fitted them to its levels and r²SCAN's", "program": "The DFT code and BoltzTraP2 26.3.1", "known_error": "In our only tests with gaps over 1 eV in r²SCAN, on three oxides and TiCoSb, whose gaps reach 2.2 eV, it fell short of all 14 measured coefficients, typically by a third."}, "notes": ["BoltzTraP2 interpolated the bands from 304 k-points that symmetry leaves distinct, and misses further points near the edges by about 1 meV.", "Each mass is that of one parabolic band with as many holes and the same conductivity or Seebeck coefficient.", "While one sign of carrier conducts, the coefficient depends on how the relaxation time changes with energy, and not on its length. The second set of values has scattering in proportion to the density of states, which in doped crystals missed measurements by more, nearly always falling short, and sometimes had the wrong sign.", "Doping only moves the Fermi level in the static crystal's bands, which is crude at 10²¹ per cm³. Phonon drag and polarons are left out, and whether the crystal can be so doped or so heated isn't calculated.", "The remaining notes are on the crystal's structure and ground state.", "r²SCAN puts Cu's and Ag's filled d levels too high, so such a compound's gap is typically 0.8 to 1.5 eV too narrow, and can close."], "caution": "Some of these results are doubtful; see the notes after them.", "structure": {"cell": {"a": 6.751, "b": 3.692, "c": 7.683, "beta": 117.95}, "sites": [["Ag", "2e", 0.0843, 0.25, 0.1806], ["Mo", "2e", 0.4271, 0.25, 0.7841], ["O", "2e", 0.2874, 0.25, 0.5348], ["O", "2e", 0.5695, 0.25, 0.1394], ["O", "2e", 0.7096, 0.25, 0.8331], ["F", "2e", 0.1407, 0.25, 0.8147]], "relaxed_in": "r²SCAN", "starting_structure": "a guess, made by putting other elements into another crystal's structure, and relaxing or resizing it with learned potentials"}, "values": {"net_doping_per_cm3": [1e+18, 1e+19, 1e+20, 1e+21], "seebeck_coefficient_microvolt_per_K": {"300 K": [754, 556, 358, 172], "600 K": [828, 630, 432, 236], "900 K": [857, 658, 460, 261]}, "seebeck_coefficient_with_scattering_by_density_of_states_microvolt_per_K": {"300 K": [706, 508, 311, 124], "600 K": [791, 593, 395, 202], "900 K": [833, 635, 436, 240]}, "seebeck_coefficient_by_axis_microvolt_per_K": {"best conducting": {"300 K": [744, 546, 348, 162], "600 K": [820, 622, 424, 228], "900 K": [851, 653, 454, 256]}, "second": {"300 K": [769, 570, 373, 185], "600 K": [837, 638, 440, 242], "900 K": [859, 661, 462, 263]}, "third": {"300 K": [745, 547, 350, 166], "600 K": [882, 684, 487, 300], "900 K": [946, 748, 550, 355]}}, "conductivity_over_relaxation_time_1e18_per_ohm_m_s": {"300 K": [0.013, 0.13, 1.3, 12], "600 K": [0.01, 0.1, 0.99, 9.5], "900 K": [0.008, 0.08, 0.8, 7.7]}, "conductivity_over_relaxation_time_by_axis_1e18_per_ohm_m_s": {"best conducting": {"300 K": [0.022, 0.22, 2.2, 19], "600 K": [0.016, 0.16, 1.6, 15], "900 K": [0.012, 0.12, 1.2, 12]}, "second": {"300 K": [0.016, 0.16, 1.6, 15], "600 K": [0.014, 0.14, 1.4, 13], "900 K": [0.011, 0.11, 1.1, 11]}, "third": {"300 K": [0.00048, 0.0048, 0.048, 0.43], "600 K": [0.00043, 0.0043, 0.043, 0.42], "900 K": [0.00049, 0.005, 0.05, 0.5]}}, "fermi_level_below_the_valence_band_top_eV": {"300 K": [-0.17, -0.11, -0.05, 0.02], "600 K": [-0.39, -0.27, -0.15, -0.03], "900 K": [-0.63, -0.45, -0.28, -0.09]}, "conductivity_mass_in_electron_masses": {"300 K": [2.2, 2.2, 2.2, 2.4], "600 K": [2.8, 2.8, 2.8, 3.0], "900 K": [3.5, 3.5, 3.5, 3.6]}, "seebeck_mass_in_electron_masses": {"300 K": [7.5, 7.5, 7.5, 7.5], "600 K": [6.7, 6.7, 6.7, 6.5], "900 K": [5.6, 5.6, 5.5, 5.4]}, "highest_power_factor_over_relaxation_time_1e10_W_per_m_K2_s": {"300 K": 35, "600 K": 53, "900 K": 53}, "doping_at_that_power_factor_per_cm3": {"300 K": 1e+21, "600 K": 1e+21, "900 K": 1e+21}, "seebeck_coefficient_at_that_power_factor_microvolt_per_K": {"300 K": 172, "600 K": 236, "900 K": 261}, "gap_of_these_bands_eV": 3.09}, "ground_state": {"method": "r²SCAN", "program": "dft", "energy_above_hull_meV_per_atom": 0, "magnetic_order": "none"}, "notes_on_the_results": {"notes": ["The bands are r²SCAN's, corrected by a fit to HSE06's own levels at 42 k-points. Near the edges the fit misses a point that is left out of it by about 3 meV, on average.", "The bands have a gap of 3.09 eV, against a gap of 2.06 eV in r²SCAN with spin–orbit coupling.", "Within 0.3 eV of their top, the valence bands have maxima at the zone-boundary point k = (0.5, 0, −0.5) (one valley), at a point near k = (0, 0.28, 0) (2 valleys), at the zone-boundary point k = (0.5, 0, −0.5) (one valley, 0.04 eV lower), at a point near k = (0, 0.29, 0) (2 valleys, 0.08 eV lower) and further off at other points. Here k is in the reciprocal axes of the conventional cell. Valleys with a barrier of under 15 meV between them count as one.", "The values without an axis are for grains of all orientations side by side. In so low a symmetry the axes are the conductivity's principal ones, which are found anew at each doping and temperature. It can conduct under 5% as well along the third as it does at best, so the coefficient there is of little use.", "The highest power factor is sought among the dopings of 10¹⁷ to 10²¹ per cm³ that give the coefficient the carriers' own sign, and leave the Fermi level within 0.5 eV of the gap. At 300, 600 and 900 K it is still rising at one of those limits.", "The remaining notes are on the crystal's structure and ground state.", "The crystal's relaxation moved far from the starting structure."]}, "run_times": {"this_property": ["r²SCAN+SOC single point with band energies, 6 runs (12 atoms, 54 k-points): from 9 s (bands at 12 k-points) to 22 s (bands at 91 k-points) on 16 vCPUs (AMD EPYC), summing to 1.7 min.", "Gaussian-process model of a hybrid's correction to the bands, 3 runs: 2 s each on 4 vCPUs, summing to 6 s.", "HSE06+SOC single point with band energies, 2 runs (12 atoms, 30 k-points, light settings): 66 s (bands at 18 k-points) and 76 s (bands at 12 k-points) on 16 vCPUs (AMD EPYC).", "BoltzTraP2, band interpolation and Boltzmann transport (12 atoms, 11 bands, 304 irreducible k-points): 5 s on 4 vCPUs (AMD EPYC).", "BoltzTraP2, band interpolation and search for valleys (12 atoms, 11 bands, 304 irreducible k-points): 2 s on 4 vCPUs (AMD EPYC).", "Together these used 65 vCPU-minutes."]}}